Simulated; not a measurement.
{"formula": "AlNbO4", "space_group": "C2/m", "property": "point defect", "of": {"defect": "interstitial O"}, "method": {"name": "HSE06 supercell at one k-point, with the atoms held where r²SCAN left them after a search in PBEsol, and corrected for its size", "program": "VASP 6.6.1, with our DFT code for the band gap and the permittivities, and pydefect 0.10.1 for the correction", "known_error": "This sort of defect wasn't checked systematically, but donors' levels deeper than 0.1 eV were 0.3 eV from measured ones on average, and anion vacancies' 0.5 eV."}, "notes": ["Charges from +2 to −2 were calculated, in a supercell of 96 atoms whose images lie 9.9 Å apart. There, at one mean-value k-point, away from Γ, VASP relaxed 13 defect structures with PBEsol, and then, with r²SCAN, the best at each charge that the defect held. A relaxation stops, often at its first step in the second functional, once it is predicted to gain under 4 meV more in the first or 8 meV in the second, and that gain is counted. One that runs out of steps may have up to 50 meV left. The size correction (after Kumagai and Oba) uses a static permittivity of 9.6 to 15.5 by axis.", "Each charge's spin was chosen in PBEsol, at a k-point that splits degenerate levels, so a higher one may be the true one. Only its likeliest places were calculated, so a lower one may have been missed. Only the nearest neighbours are listed, so longer bonds may be left out.", "The remaining notes are on the crystal's structure and ground state.", "In a wide-gap oxide of Ti, V, Nb, Ta, Mo or W, the gap in r²SCAN is typically 0 to 15% below the measured edge of absorption, by our tests."], "caution": "Some of these results are doubtful; see the notes after them.", "structure": {"cell": {"a": 12.135, "b": 3.766, "c": 6.482, "beta": 107.77}, "sites": [["Al", "4i", 0.2021, 0, 0.3235], ["Nb", "4i", 0.1047, 0, 0.7369], ["O", "4i", 0.0572, 0, 0.3624], ["O", "4i", 0.1409, 0, 0.0265], ["O", "4i", 0.2631, 0, 0.6418], ["O", "4i", 0.3575, 0, 0.2964]], "relaxed_in": "r²SCAN", "starting_structure": "a calculated one from the Materials Project"}, "values": {"host_band_gap_eV": 5.12, "stable_charges": [2, 1, 0, -2], "transition_levels": [{"charges": "+2/+1", "above_valence_band_eV": 0.75, "below_conduction_band_eV": 4.37}, {"charges": "+1/0", "above_valence_band_eV": 1.92, "below_conduction_band_eV": 3.2}, {"charges": "0/-2", "above_valence_band_eV": 3.03, "below_conduction_band_eV": 2.09}]}, "ground_state": {"method": "r²SCAN", "program": "our DFT code", "energy_above_hull_meV_per_atom": 0, "magnetic_order": "none"}, "notes_on_the_results": {"notes": ["VASP then ran HSE06 on five of the defect's structures and on the perfect cell, with the atoms held. Those are the states that were stable in r²SCAN or might become so, and the hybrid hasn't tested any other charge. The valence-band top is the perfect cell's highest level, moved by r²SCAN's step from its k-point to the true top, and the gap of 5.1 eV is HSE06's by our DFT code.", "As the Fermi level rises through the gap, the defect's charge goes from +2 to +1, then 0, then −2. (+2/+1) lies 0.75 eV above the valence-band top and 4.37 eV below the conduction-band bottom. (+1/0) lies 1.92 eV above the valence-band top and 3.20 eV below the conduction-band bottom. (0/−2) lies 3.03 eV above the valence-band top and 2.09 eV below the conduction-band bottom. It takes more than one electron at once (negative U), and there the charge −1 lies 0.12 eV higher.", "Counting from the valence-band top, the study from r²SCAN's energies, in the same gap, has (+2/+1) at 0.70 eV; (+1/0) at 1.89 eV; (0/−2) at 2.89 eV.", "At a charge of −2, it has 2 Nb at 2.01 Å and 1 O at 2.28 Å. At a charge of 0, it has 1 O at 1.50 Å. At a charge of +1, with one unpaired electron and 90% of the atoms' spin on two O, it has 1 O at 1.36 Å. At a charge of +2, it has 2 O at 1.46 to 1.50 Å.", "At a charge of +1, HSE06 leaves a force of 1.4 eV/Å, net of any in the perfect cell, on an atom, so that state might gain up to some tenths of an eV by relaxing.", "In the study in r²SCAN, the last hole at a charge of +2 is bound hardly more deeply, if at all, than one that traps itself in the perfect crystal, which gains 0.56 eV with its self-interaction avoided. So it may belong or pass to the host, and that charge may not be stable. In such a compound of Nb, HSE06's gap may be too wide as well as too narrow, and the levels' depths err with it."]}, "run_times": {"this_property": ["Our DFT code, r²SCAN single point (12 atoms, 72 k-points): 6 s on 4 vCPUs (AMD EPYC).", "Our DFT code, HSE06 single point with band energies (12 atoms, 36 k-points, bands at 6 k-points): 28 s on 16 vCPUs (AMD EPYC).", "Our DFT code, r²SCAN single point with band energies (12 atoms, 128 k-points, bands at 4 k-points): 8 s on 4 vCPUs (AMD EPYC).", "Our DFT code, r²SCAN DFPT Γ-point phonons, permittivity and Born charges with their ground state (12 atoms, 72 k-points, further k-points of its own for the field's response): 14 s on 16 vCPUs (AMD EPYC).", "pydefect, finite-size charge corrections, 17 runs: 2 to 3 s each on 4 vCPUs (Intel Xeon), summing to 39 s.", "Its runs, timed or not, include those on the perfect crystal, and the semilocal search for the defect's structures."]}}